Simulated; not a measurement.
{"formula": "HfO2", "space_group": "P2_1/c", "property": "a dopant's or impurity's charge states, levels and formation energy", "of": {"defect": "interstitial K"}, "series": ["Guests between the atoms in HfO2 (P2_1/c)", "K between the atoms in different crystals"], "results": {"r²SCAN": {"method": {"name": "r²SCAN supercell at one k-point, searched from several starting structures in PBEsol, corrected for its size, and set against HSE06's band edges, with the energies of the states that are stable or nearly so from a larger supercell of 144 atoms", "program": "VASP 6.6.1 for the supercells and the alignment of the band edges, and our DFT code for the host's permittivities, gap in HSE06 and competing phases, with our own scripts for the search, the relaxations and the size correction", "known_error": "As it's run here, against 10 measured levels of interstitials (all in Si or Ge), this method was 0.08 eV off on average, or 7% of the gap (18% at worst), where guessing mid-gap is 27% off. Any that it didn't find in the gap (2) count as at its edge. That passed our mark. The tests of the method as it's run here weren't blind: the calculation, and our rules for which values count, were refined after results on those cases had been seen, though nothing was fitted to them. Formation energies were checked only for 8 interstitial 3d metals in Si, and were 0.43 eV (16%) from measured ones on average, and mostly too low.", "formation_energies": "They are VASP's, all raised by 0.07 eV, which is our DFT code's difference from it on single points at a charge of +1, each with its own elements. That is because VASP's PAW files here are lighter."}, "values": {"host_band_gap_in_HSE06_eV": 5.68, "stable_charges": null, "transition_levels": [{"charges": "+1/0", "above_valence_band_eV": null, "below_conduction_band_eV": null}], "formation_energy_with_fermi_level_at_valence_band_top_eV": {"+1": 1.56, "0": null}, "formation_energy_with_fermi_level_in_mid_gap_eV": 4.4, "growth_for_these_energies": {"favours_the_defect": "most", "chemical_potentials_from_elements_at_0_K_eV": {"K": 0.0}, "in_equilibrium_with": ["elemental K"]}, "unpaired_electrons": {"+1": 0, "0": 1}}, "bader_charges": {"method": "Bader's partition of r²SCAN's density in our DFT code, on VASP's structures and spins, in units of e. They are usually much smaller than formal charges.", "by_the_cell's_charge": {"+1": {"guest": 0.69, "nearest_neighbours": [{"element": "Hf", "count": 1, "mean_charge": 2.69, "in_the_perfect_crystal": 2.73}, {"element": "O", "count": 7, "mean_charge": -1.37, "in_the_perfect_crystal": -1.36}]}, "−1": {"guest": 0.56, "nearest_neighbours": [{"element": "Hf", "count": 2, "mean_charge": 2.48, "in_the_perfect_crystal": 2.73}, {"element": "O", "count": 7, "mean_charge": -1.38, "in_the_perfect_crystal": -1.36}]}}}, "second_code": {"method": "Our DFT code repeated the stable states in r²SCAN as single points on VASP's structures and spins, with its own PAW files and its own energies of the elements. It then searched each for a lower electronic state, with the spin free and the atoms held. The structures, the band edges, any change in a larger supercell and any hydrogen-like estimate are taken from the first calculation, so those aren't checked. For a localised carrier only the closed shell at its structure was repeated, since its energy is taken from that.", "formation_energy_from_the_elements_in_mid_gap": {"VASP_eV": 4.33, "dft_eV": 4.4, "difference_as_percent": 1.7}, "search_by_charge": {"+1": "It found no state more than 0.05 eV lower.", "−1": "It found no state more than 0.05 eV lower."}}}, "HSE06": {"method": {"name": "HSE06 supercell at one k-point, with the atoms relaxed from where r²SCAN left them after a search in PBEsol, and corrected for its size, with r²SCAN's changes of energy in a larger supercell of 144 atoms", "program": "Our DFT code, after the semilocal runs in VASP 6.6.1, with our own scripts for the search, the relaxations and the size correction", "known_error": "As it's run here, against 9 measured levels of interstitials (all in Si or Ge), this method was 0.13 eV off on average, or 12% of the gap (28% at worst), where guessing mid-gap is 26% off. Any that it didn't find in the gap (2) count as at its edge. That missed our pass mark, since it lacked over a fifth of the levels. It gave no value for 1 more. The tests of the method as it's run here weren't blind: the calculation, and our rules for which values count, were refined after results on those cases had been seen, though nothing was fitted to them."}, "values": {"host_band_gap_eV": 5.72, "stable_charges": [1, 0], "further_charges_may_be_stable": true, "transition_levels": [{"charges": "+1/0", "above_valence_band_eV": 5.26, "below_conduction_band_eV": 0.46}], "capture_of_a_carrier": {"charge_before": 0, "captures": "hole", "zero_phonon_line_eV": 5.26, "relaxation_energy_eV": 0.57, "mean_phonon_energy_meV": 68, "huang_rhys_factor": 8.4, "classical_barrier_to_nonradiative_capture_eV": 9.68, "emission_peak_if_radiative_eV": 4.69, "emission_width_at_300_K_eV": 0.5}}}, "DD-RSH-CAM": {"method": {"name": "DD-RSH-CAM supercell at one k-point, with the atoms relaxed from where r²SCAN left them after a search in PBEsol, and corrected for its size, with r²SCAN's changes of energy in a larger supercell of 144 atoms", "program": "Our DFT code, after the semilocal runs in VASP 6.6.1, with our own scripts for the search, the relaxations and the size correction", "known_error": "As it's run here, against 9 measured levels of interstitials (all in Si or Ge), this method was 0.23 eV off on average, or 20% of the gap (54% at worst), and mostly too high, where guessing mid-gap is 26% off. Any that it didn't find in the gap (2) count as at its edge. That missed our pass mark, since it lacked over a fifth of the levels. It gave no value for 1 more. The tests of the method as it's run here weren't blind: the calculation, and our rules for which values count, were refined after results on those cases had been seen, though nothing was fitted to them."}, "values": {"host_band_gap_eV": 6.84, "stable_charges": [1, 0], "further_charges_may_be_stable": true, "transition_levels": [{"charges": "+1/0", "above_valence_band_eV": 6.06, "below_conduction_band_eV": 0.78}], "capture_of_a_carrier": {"charge_before": 0, "captures": "hole", "zero_phonon_line_eV": 6.06, "relaxation_energy_eV": 0.67, "mean_phonon_energy_meV": 70, "huang_rhys_factor": 9.5, "classical_barrier_to_nonradiative_capture_eV": 10.95, "emission_peak_if_radiative_eV": 5.4, "emission_width_at_300_K_eV": 0.54}}}}, "formation_energy_from_the_elements_in_mid_gap": {"about": "The guest comes from its element at 0 K, and any atom that it replaces returns to its own, so no compound limits their chemical potentials. The Fermi level is in the middle of HSE06's gap, and each method has its own lowest charge there. The elements have r²SCAN's structures and magnetic orders in each method, but for weak moments and moves worth under 0.05 eV, and any change that r²SCAN found in a larger supercell is added in each. Unless it's noted otherwise, the r²SCAN and rev-vdW-DF2 values are VASP's, shifted by our DFT code's difference from it on single points in r²SCAN. The HSE06 value comes from the same code and supercells as its levels, with no dispersion forces. The rev-vdW-DF2 value comes from single points in VASP on r²SCAN's structures and spins, at each charge within 0.5 eV of the lowest in r²SCAN. HSE06's and rev-vdW-DF2's formation energies haven't been checked against measurements.", "r²SCAN": {"program": "VASP, shifted towards our DFT code", "charge": 1, "energy_eV": 4.4}, "HSE06": {"program": "our DFT code", "charge": 1, "energy_eV": 4.71, "by_charge_with_fermi_level_at_valence_band_top_eV": {"+1": 1.85, "0": 7.11}}, "rev-vdW-DF2": {"program": "VASP, shifted towards our DFT code", "charge": 1, "energy_eV": 4.25}, "agreement": {"on_the_sign": "they agree", "spread_eV": 0.46, "spread_as_percent_of_the_mean_size": 10}}, "explaining_quantities": {"about": "These are for the first supercell, and the charges that came out stable, except those whose energy is only an estimate. Each functional relaxes from the last one's structure, and stops once it's predicted to gain under 8 meV more (16 in r²SCAN, after its first step), so distances may be a few hundredths of an Å off its own minimum, or still the last one's. One k-point can split bonds that should be equal, by as much as 6% for a soft centre in a narrow gap, and so a splitting of that size doesn't show a real distortion. A guest's move off its site may be false too. Orbitals are Kohn–Sham ones at the supercell's one k-point, which misses the band edges, and count from that functional's own valence-band top with no correction for the cell's charge, so they aren't transition levels. The nearest atoms needn't all be bonded.", "host_band_edges_on_r²SCAN's_structure_with_the_mean_potentials_aligned": {"r²SCAN": {"valence_band_top_eV": 0.0, "conduction_band_bottom_eV": 4.55}, "HSE06": {"valence_band_top_eV": -0.7, "conduction_band_bottom_eV": 4.98}}, "host_static_permittivity_in_r²SCAN_principal_values": [14.6, 18.2, 20.1], "r²SCAN": {"moments_and_shares": "within VASP's atomic spheres", "by_charge": {"+1": {"is_settled": false, "no_atom_moved_in_this_functional": true, "nearest_atoms_Å": {"O": [2.21, 2.24, 2.29, 2.37, 2.39, 2.66, 2.67], "Hf": [2.5, 2.72]}, "largest_move_of_a_host_atom_Å": 0.41, "the_cell's_moment_μB": 0, "highest_filled_orbital": {"eV": -0.1, "percent_on_the_guest": 1}, "lowest_empty_orbital": {"eV": 4.51, "percent_on_the_guest": 15}}, "0": {"is_settled": false, "nearest_atoms_Å": {"O": [2.26, 2.34, 2.36, 2.39, 2.71, 2.72], "Hf": [2.52, 2.65]}, "largest_move_of_a_host_atom_Å": 0.47, "percent_of_the_trapped_carrier_on_the_guest": 16}, "-1": {"is_settled": false, "nearest_atoms_Å": {"O": [2.26, 2.34, 2.35, 2.38, 2.7, 2.73], "Hf": [2.53, 2.67]}, "largest_move_of_a_host_atom_Å": 0.47, "the_cell's_moment_μB": 0, "highest_filled_orbital": {"eV": 4.55, "percent_on_the_guest": 13}, "lowest_empty_orbital": {"eV": 4.78, "percent_on_the_guest": 1}}}}, "HSE06": {"moments_and_shares": "Hirshfeld's and Voronoi's, in our DFT code", "by_charge": {"+1": {"nearest_atoms_Å": {"O": [2.29, 2.36, 2.39, 2.67, 2.67], "Hf": [2.51, 2.72]}, "largest_move_of_a_host_atom_Å": 0.42, "the_cell's_moment_μB": 0, "highest_filled_orbital": {"eV": -0.1, "percent_on_the_guest": 1}, "lowest_empty_orbital": {"eV": 5.7, "percent_on_the_guest": 10}}, "0": {"nearest_atoms_Å": {"O": [2.24, 2.34, 2.36, 2.39, 2.71, 2.73], "Hf": [2.53, 2.65]}, "largest_move_of_a_host_atom_Å": 0.47, "the_cell's_moment_μB": 1, "moment_on_the_guest_μB": 0.11, "highest_filled_orbital": {"eV": 4.99, "percent_on_the_guest": 11}, "lowest_empty_orbital": {"eV": 5.9, "percent_on_the_guest": 2}}, "-1": {"is_settled": false, "nearest_atoms_Å": {"O": [2.34, 2.37, 2.37, 2.74, 2.77], "Hf": [2.54, 2.71]}, "largest_move_of_a_host_atom_Å": 0.46, "the_cell's_moment_μB": 0, "highest_filled_orbital": {"eV": 5.02, "percent_on_the_guest": 5}, "lowest_empty_orbital": {"eV": 5.9, "percent_on_the_guest": 2}}}}, "DD-RSH-CAM": {"moments_and_shares": "Hirshfeld's and Voronoi's, in our DFT code", "by_charge": {"+1": {"nearest_atoms_Å": {"O": [2.21, 2.29, 2.35, 2.4, 2.66, 2.66], "Hf": [2.51, 2.73]}, "largest_move_of_a_host_atom_Å": 0.4, "the_cell's_moment_μB": 0, "highest_filled_orbital": {"eV": -0.12, "percent_on_the_guest": 1}, "lowest_empty_orbital": {"eV": 6.84, "percent_on_the_guest": 9}}, "0": {"nearest_atoms_Å": {"O": [2.24, 2.24, 2.33, 2.35, 2.39, 2.7, 2.71], "Hf": [2.52, 2.66]}, "largest_move_of_a_host_atom_Å": 0.45, "the_cell's_moment_μB": 1, "moment_on_the_guest_μB": 0.1, "highest_filled_orbital": {"eV": 5.38, "percent_on_the_guest": 10}, "lowest_empty_orbital": {"eV": 7.0, "percent_on_the_guest": 3}}, "-1": {"is_settled": false, "nearest_atoms_Å": {"O": [2.33, 2.36, 2.39, 2.72, 2.74], "Hf": [2.53, 2.73]}, "largest_move_of_a_host_atom_Å": 0.43, "the_cell's_moment_μB": 0, "highest_filled_orbital": {"eV": 5.47, "percent_on_the_guest": 5}, "lowest_empty_orbital": {"eV": 7.01, "percent_on_the_guest": 3}}}}}, "structure": {"host": {"relaxed_in": "r²SCAN", "relaxed_by": "our DFT code", "cell": {"a": 5.113, "b": 5.182, "c": 5.295, "beta": 99.47}, "sites": [["Hf", "4e", 0.2237, 0.0419, 0.2917], ["O", "4e", 0.052, 0.7423, 0.5215], ["O", "4e", 0.4299, 0.1661, 0.6561]], "starting_structure": "a measured one from the Crystallography Open Database"}, "defect_in_r²SCAN": {"supercell_vectors_Å": [[5.978, -5.182, -5.23], [5.978, 5.182, -5.23], [3.385, 0.0, 10.441]], "the_16_nearest_atoms_from_the_guest_by_charge_Å": {"+1, not settled": [["O", -0.68, -1.29, 1.66], ["O", -1.24, 1.77, 0.58], ["O", 1.91, 1.12, -0.58], ["O", 0.04, -1.99, -1.3], ["O", -0.56, 0.74, -2.2], ["Hf", 1.27, -0.39, -2.12], ["O", 1.28, 1.14, 2.03], ["O", 2.25, -1.41, -0.28], ["Hf", -2.39, 0.05, 1.31], ["Hf", 0.72, -2.65, 0.74], ["Hf", 0.67, 2.75, 0.77], ["O", -2.83, -1.39, -0.23], ["Hf", 2.97, 0.07, 1.12], ["Hf", -1.81, 2.25, -1.45], ["O", 1.8, -1.5, 2.33], ["Hf", 0.25, -0.42, 3.35]], "0, not settled": [["O", -0.57, -1.34, 1.71], ["O", -1.15, 1.85, 0.57], ["O", 1.95, 1.16, -0.55], ["O", 0.11, -1.98, -1.29], ["O", -0.48, 0.77, -2.21], ["Hf", 1.34, -0.36, -2.1], ["Hf", -2.3, 0.08, 1.32], ["O", 2.32, -1.38, -0.27], ["O", 1.35, 1.16, 2.05], ["Hf", 0.78, -2.62, 0.75], ["Hf", 0.74, 2.77, 0.75], ["O", -2.74, -1.38, -0.24], ["Hf", -1.72, 2.29, -1.44], ["Hf", 3.02, 0.09, 1.14], ["O", 1.91, -1.47, 2.35], ["Hf", 0.31, -0.41, 3.36]], "-1, not settled": [["O", 0.56, -1.32, -1.74], ["O", 1.14, 1.86, -0.61], ["O", -1.96, 1.17, 0.53], ["O", -0.11, -1.98, 1.26], ["O", 0.47, 0.77, 2.21], ["Hf", -1.37, -0.37, 2.09], ["Hf", 2.29, 0.12, -1.37], ["O", -2.32, -1.36, 0.26], ["O", -1.35, 1.15, -2.08], ["Hf", -0.78, -2.61, -0.77], ["Hf", -0.76, 2.76, -0.75], ["O", 2.73, -1.37, 0.22], ["Hf", 1.69, 2.28, 1.42], ["Hf", -3.02, 0.1, -1.16], ["O", -1.93, -1.47, -2.37], ["Hf", -0.32, -0.4, -3.37]]}}}, "notes": {"on all the methods": ["Charges from +1 to −1 were calculated, in a supercell of 72 atoms whose images lie 9.5 Å apart. There, at one mean-value k-point, away from Γ, VASP relaxed 36 defect structures with PBEsol, and then, with r²SCAN, the best at each charge that the defect held. A relaxation stops, often at its first step in the second functional, once it is predicted to gain under 4 meV more in the first or 8 meV in the second (16 after its first step), and that gain is counted. One that runs out of steps may have up to 50 meV left. The size correction (after Kumagai and Oba) uses a static permittivity of 15 to 20 by axis. Of the structures in PBEsol, 20 began from random places, at charges of +1, 0 and −1. Where PBEsol left other forms near the best there, the lowest few were relaxed in r²SCAN too. That stage found no clearly lower state that is counted.", "At a charge of −1 the defect has more electrons than its kind usually holds. The extra electrons may be trapped on the host's atoms beside it, and no run shows whether they would be lower if trapped far away.", "Only its likeliest places and some random ones were calculated, so a lower one may have been missed.", "A guest that takes a host atom's site, and leaves that atom between the others, can count as this defect too, but the search often misses such forms. The values aren't compared with those of the two as separate defects, which may cost less.", "Only the nearest neighbours are listed, so longer bonds may be left out.", "Every value leaves out spin–orbit coupling, which in r²SCAN hardly changes the host's gap.", "The host was relaxed with its symmetry kept. On a coarser k-mesh that both codes took, VASP's gap with the supercell's PAW files differs from our DFT code's in HSE06 by −0.087 eV (−1.5%), and in DD-RSH-CAM by −0.165 eV (−2.4%). The conduction-band bottom is set by our DFT code's gap, so depths below it from VASP's cells would change by as much against VASP's own.", "DD-RSH-CAM's share of exact exchange comes from the electronic permittivity in r²SCAN, and wasn't made self-consistent. Fitted to the screening in the random-phase approximation on r²SCAN's bands, its inverse range is 1.51 Å⁻¹.", "The search can still miss a lower structure. In 91 settled defects of a random sample, twelve further random starting structures at each charge that they held lowered the least energy at some Fermi level by over 0.1 eV in 11, in r²SCAN's first supercell. The median of those falls was 0.4 eV (17% of the gap), and the largest 1.9 eV. Counting unstable charges too, 27 of 424 states fell by over 0.1 eV. This record's values include no such further random structures.", "To scale any error here, 0.1 eV is 1.8% of this crystal's gap in HSE06. The tests and other runs of ours that the methods' notes cite mostly used earlier builds of the programs."], "on r²SCAN": ["Aligned by the mean electrostatic potential, HSE06's valence-band top lies 0.70 eV below r²SCAN's, and its conduction-band bottom 0.43 eV above r²SCAN's, whose gap is 4.55 eV with the supercell's settings. Unless it is said below, a deep level stays put while those edges move, so its depth changes by that edge's shift.", "With r²SCAN, VASP also relaxed the states that are stable or nearly so in a larger supercell, of 144 atoms whose images lie 12.4 Å apart, and corrected them likewise. That changed their energies by −0.01 eV at +1, 0.00 eV at 0, 0.00 eV at 0 with the electron trapped, 0.00 eV at 0 with the electron trapped in another way and −0.07 eV at −1. The results include those changes, while the structures and the relaxation that follows a capture are the first cell's. Any other charge takes the change of the nearest one that was repeated without a trapped carrier. Counting from the valence-band top, the first cell alone gave (+1/0) at 4.91 eV; (0/−1) unsettled at 5.57 eV. Not all of that is settled.", "At a charge of +1, it has 7 O at 2.21 to 2.67 Å and 1 Hf at 2.50 Å. At a charge of 0 the defect has the localised electron. 39% of its orbital is on one Hf, with 16% on one K and 11% on another Hf, up to 5.0 Å away. The first Hf's 7 bonds to O, of 2.05 to 2.27 Å, change by between −0.01 and +0.07 Å.", "The following capture's numbers are only for information, and aren't settled, since the energy of one of its two charges isn't. At a charge of 0 the defect can capture a hole from the valence-band top, which frees 4.92 eV. The atoms then move, by 1.4 amu^½ Å in mass-weighted distance, and give 0.57 eV to phonons, so the emission peaks at 4.34 eV. Of that relaxation, 0.32 eV is the correction for the cell's size, mostly for the ions' polarisation beyond it. The motion and its forces are only those within the cell. By the forces that set off that motion, the phonons' mean energy is 68 meV, and so the Huang–Rhys factor is 8.4. That makes the band 0.46 eV wide at half its height in the cold, and 0.50 eV at 300 K. The two states' parabolas cross 8.2 eV up, which is the classical barrier to capture without light. Any error in HSE06's gap passes into these energies.", "At a charge of 0 the electron is loosely trapped. In our tests such ones came out up to 1.1 eV deeper than in HSE06, so that charge's energy and levels aren't settled. A charge more negative than 0 would be unusual for this defect, and isn't counted. Whether a charge more negative than 0 is stable isn't known, since that turns on an energy that this method can't give.", "These numbers aren't settled, and are only for information. The charges that came out stable are +1, 0 and −1. With the Fermi level at the valence-band top, the formation energy came out at 6.48 eV at a charge of 0 and 11.98 eV at −1. A localised carrier's energy is from an orbital of the distorted cell without it, and moves with its band edge from r²SCAN to HSE06. Counted from the valence-band top, the runs put the level (+1/0) at 4.92 eV and the level (0/−1) at 5.50 eV.", "HSE06 often makes so wide a gap too narrow, by a few tenths of an eV or, in the widest, by over 2 eV, so levels may lie further from one edge or both than is given, and one just inside the true gap may be missed. The edges' error also passes into the formation energies of charged states, and of those with a shallow or localised carrier.", "The chemical potentials rest on energies at 0 K in r²SCAN, by our DFT code, of the elements, the host and any competing phases, each relaxed within its symmetry and searched for lower magnetic states in small cells. Those phases were picked from lists of known and predicted crystals by earlier calculations and learned potentials' estimates, so one may have been missed. Unmeasured cells that seem to be only the host with a little of the guest weren't counted.", "Between the charges +1 and −1 this K's Bader charge changes by only 0.13 e, so the carriers that make that difference probably lie mostly on the host's atoms."], "on HSE06": ["Our DFT code then relaxed the perfect cell and four of the defect's structures in HSE06, on the same lattice. The perfect cell's atoms hardly moved. The valence-band top and the gap of 5.72 eV are HSE06's by our DFT code for the crystal's own cell, whose atoms were relaxed likewise, but on a k-mesh and with its symmetry kept. That widened the gap by 0.04 eV.", "The study in r²SCAN has these doubts. At a charge of 0 the electron is loosely trapped. In our tests such ones came out up to 1.1 eV deeper than in HSE06, so that charge's energy and levels aren't settled. A charge more negative than 0 would be unusual for this defect, and isn't counted. Whether a charge more negative than 0 is stable isn't known, since that turns on an energy that this method can't give. The hybrid started only from its structures, so a level beside a charge of −1 isn't settled here either.", "At each structure's end our DFT code searched for a lower electronic state, with the net spin free. The atoms were held in that search, so it can miss a state that is lower only once they have moved. For the states that count it found none more than 0.03 eV lower.", "With r²SCAN, VASP also relaxed the states that are stable or nearly so in a larger supercell, of 144 atoms whose images lie 12.4 Å apart, and corrected them likewise. That changed their energies by −0.01 eV at +1, 0.00 eV at 0 and −0.07 eV at −1. HSE06 wasn't run in that cell, and its energies at those charges are given the same changes. Any other charge takes the change of the nearest one that was repeated without a trapped carrier. Where its own electron is spread and not trapped, that state takes the change of the one without it.", "As the Fermi level rises through the gap, the defect's charge seems to go from +1 to 0, then −1. (+1/0) lies 5.26 eV above the valence-band top and 0.46 eV below the conduction-band bottom. (0/−1) isn't settled, and came out 5.57 eV above the valence-band top and 0.15 eV below the conduction-band bottom.", "Counting from the valence-band top, the study from r²SCAN's energies, in HSE06's gap of 5.68 eV on r²SCAN's structure, has (+1/0) at 4.92 eV; (0/−1) unsettled at 5.50 eV. That study's energy at a charge of 0 isn't plain r²SCAN's, whose self-interaction tends to spread a carrier. The trapped electron's energy is taken from its orbital, as calculated in the same structure without that carrier. Not all of that study's levels are settled.", "At a charge of 0, with one unpaired electron and 33% of the atoms' spin on one Hf, it has 7 O at 2.24 to 2.73 Å and 2 Hf at 2.53 to 2.65 Å.", "The defect's own relaxation in HSE06 gained 0.00 eV at +1, 0.01 eV at 0 and 0.10 eV at −1. With self-interaction taken out, the study in r²SCAN traps an electron 0.77 eV from the conduction-band bottom, at a charge of 0. Methods can differ by half an eV or more on such a carrier, even on one structure.", "At a charge of 0 the defect can capture a hole from the valence-band top, which frees 5.26 eV. The atoms then move, by 1.4 amu^½ Å in mass-weighted distance, and give 0.57 eV to phonons, so the emission peaks at 4.69 eV. Of that relaxation, 0.33 eV is the correction for the cell's size, mostly for the ions' polarisation beyond it. The motion and its forces are only those within the cell. By the forces that set off that motion, the phonons' mean energy is 68 meV, and so the Huang–Rhys factor is 8.4. That makes the band 0.46 eV wide at half its height in the cold, and 0.50 eV at 300 K. The two states' parabolas cross 9.7 eV up, which is the classical barrier to capture without light. Any error in HSE06's gap passes into these energies. Stiff modes rule the phonons' mean energy, so the Huang–Rhys factor is a lower bound. This hybrid's light, as it's calculated here, wasn't checked against measurement.", "HSE06 often makes so wide a gap too narrow, by a few tenths of an eV or, in the widest, by over 2 eV, so levels may lie further from one edge or both than is given, and one just inside the true gap may be missed."], "on DD-RSH-CAM": ["Our DFT code then relaxed the perfect cell and four of the defect's structures in DD-RSH-CAM, on the same lattice. The perfect cell's atoms moved by up to 0.02 Å, which gained 0.04 eV, and the defect's structures were given the same moves beforehand. The valence-band top and the gap of 6.84 eV are DD-RSH-CAM's by our DFT code for the crystal's own cell, whose atoms were relaxed likewise, but on a k-mesh and with its symmetry kept. That widened the gap by 0.09 eV. DD-RSH-CAM's share of exact exchange falls from 100% at short range to 22% at long range, which is the inverse of the crystal's electronic permittivity, and is half way between at 0.3 Å. Where a band edge is made of d levels whose shell isn't full, DD-RSH-CAM's gap can be far too wide: by 1 to 3 eV in the monoxides from MnO to NiO (Liu et al., 2020, J. Phys.: Condens. Matter 32, 015502). In our tests it is 0.7 eV too wide in TiO₂, whose shell is empty, and in LiCoO₂, whose cobalt has no moment, it is 6.5 eV where HSE06 gives 4.2.", "The study in r²SCAN has these doubts. At a charge of 0 the electron is loosely trapped. In our tests such ones came out up to 1.1 eV deeper than in HSE06, so that charge's energy and levels aren't settled. A charge more negative than 0 would be unusual for this defect, and isn't counted. Whether a charge more negative than 0 is stable isn't known, since that turns on an energy that this method can't give. The hybrid started only from its structures, so a level beside a charge of −1 isn't settled here either.", "At each structure's end our DFT code searched for a lower electronic state, with the net spin free. The atoms were held in that search, so it can miss a state that is lower only once they have moved. For the states that count it found none more than 0.03 eV lower.", "With r²SCAN, VASP also relaxed the states that are stable or nearly so in a larger supercell, of 144 atoms whose images lie 12.4 Å apart, and corrected them likewise. That changed their energies by −0.01 eV at +1, 0.00 eV at 0 and −0.07 eV at −1. DD-RSH-CAM wasn't run in that cell, and its energies at those charges are given the same changes. Any other charge takes the change of the nearest one that was repeated without a trapped carrier. Where its own electron is spread and not trapped, that state takes the change of the one without it.", "As the Fermi level rises through the gap, the defect's charge seems to go from +1 to 0, then −1. (+1/0) lies 6.06 eV above the valence-band top and 0.78 eV below the conduction-band bottom. (0/−1) isn't settled, and came out 6.38 eV above the valence-band top and 0.47 eV below the conduction-band bottom.", "Counting from the valence-band top, the study from r²SCAN's energies, in HSE06's gap of 5.7 eV, has (+1/0) at 4.92 eV; (0/−1) unsettled at 5.50 eV. That puts (+1/0) 0.77 eV below HSE06's conduction-band bottom. That study's energy at a charge of 0 isn't plain r²SCAN's, whose self-interaction tends to spread a carrier. The trapped electron's energy is taken from its orbital, as calculated in the same structure without that carrier. Not all of that study's levels are settled.", "At a charge of +1, it has 7 O at 2.21 to 2.66 Å and 1 Hf at 2.51 Å. At a charge of 0, with one unpaired electron and 40% of the atoms' spin on one Hf, it has 7 O at 2.24 to 2.71 Å and 2 Hf at 2.52 to 2.66 Å.", "The defect's own relaxation in DD-RSH-CAM gained 0.01 eV at +1, 0.03 eV at 0 and 0.13 eV at −1. With self-interaction taken out, the study in r²SCAN traps an electron 0.77 eV from the conduction-band bottom, at a charge of 0. Methods can differ by half an eV or more on such a carrier, even on one structure.", "At a charge of 0 the defect can capture a hole from the valence-band top, which frees 6.06 eV. The atoms then move, by 1.4 amu^½ Å in mass-weighted distance, and give 0.67 eV to phonons, so the emission peaks at 5.40 eV. Of that relaxation, 0.33 eV is the correction for the cell's size, mostly for the ions' polarisation beyond it. The motion and its forces are only those within the cell. By the forces that set off that motion, the phonons' mean energy is 70 meV, and so the Huang–Rhys factor is 9.5. That makes the band 0.51 eV wide at half its height in the cold, and 0.54 eV at 300 K. The two states' parabolas cross 11.0 eV up, which is the classical barrier to capture without light. Any error in DD-RSH-CAM's gap passes into these energies. Stiff modes rule the phonons' mean energy, so the Huang–Rhys factor is a lower bound. This hybrid's light, as it's calculated here, wasn't checked against measurement."]}, "run_times": ["HSE06 single point, with a search for lower states, in our DFT code (72 atoms): 380 s on 8 vCPUs (AMD EPYC).", "HSE06 relaxation, with a search for lower states, in our DFT code, 2 runs (72 to 73 atoms): 234 to 591 s each on 8 vCPUs (AMD EPYC).", "HSE06 band edges of the host in our DFT code (12 atoms): 18 s on 16 vCPUs (AMD EPYC).", "HSE06 relaxation of the host's own cell in our DFT code (12 atoms): 77 s on 8 vCPUs (AMD EPYC).", "HSE06 band edges of the host in our DFT code (12 atoms): 34 s on 8 vCPUs (AMD EPYC).", "HSE06 relaxation, with a search for lower states, in our DFT code, 4 runs (73 atoms): 18 to 35 s each on one H200.", "DD-RSH-CAM single point, with a search for lower states, in our DFT code (72 atoms): 658 s on 8 vCPUs (AMD EPYC).", "DD-RSH-CAM relaxation, with a search for lower states, in our DFT code, 2 runs (72 to 73 atoms): 457 to 3,077 s each on 8 vCPUs (AMD EPYC, Intel Xeon).", "DD-RSH-CAM band edges of the host in our DFT code (12 atoms): 44 s on 16 vCPUs (AMD EPYC).", "DD-RSH-CAM relaxation of the host's own cell in our DFT code (12 atoms): 110 s on 8 vCPUs (AMD EPYC).", "DD-RSH-CAM band edges of the host in our DFT code (12 atoms): 155 s on 8 vCPUs (Intel Xeon).", "DD-RSH-CAM relaxation, with a search for lower states, in our DFT code, 2 runs (73 atoms): 32 to 45 s each on one H100.", "DD-RSH-CAM relaxation, with a search for lower states, in our DFT code, 2 runs (73 atoms): 39 to 60 s each on one H200.", "HSE06 single point, with a search for lower states, in our DFT code (73 atoms): 11 s on one H100.", "DD-RSH-CAM single point, with a search for lower states, in our DFT code (73 atoms): 15 s on one H200.", "HSE06 single point of a reference in our DFT code (1 atoms): 16 s on 8 vCPUs (AMD EPYC).", "r²SCAN single point, with a search for lower states, in our DFT code, 4 runs (72 to 73 atoms): 51 to 137 s each on 8 vCPUs (AMD EPYC).", "r²SCAN single point of a reference in our DFT code (1 atoms): 4 s on 8 vCPUs (AMD EPYC)."]}